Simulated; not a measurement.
{"formula": "Sr6Zn5", "space_group": "Immm", "property": "relaxed structure and formation energy", "method": {"name": "r²SCAN", "program": "dft", "known_error": "On alloys and other crystals with few anions or none in our tests, it missed measured formation enthalpies by 0.05 eV per atom and volumes by 1.5% on average. Its competing phases and elements may have used any of our builds. Put on one zero, their energies agreed within 0.13 meV per atom in nine of ten, but about one magnetic run in fifty ended in another state."}, "notes": ["A learned potential took the relaxation's first steps, and DFT finished it. No distortion of lower symmetry was looked for, except any that an order of spins or orbitals brings, so the crystal may be unstable against one.", "The hull is built from a list of measured and predicted phases of these elements, in the same method. Most of those were relaxed by a learned potential and then loosely by DFT, which in a few left the potential's cell as it was.", "The states at the Fermi level are averaged over about 0.1 eV.", "A label such as Sr1 counts that element's sites, in the structure's order.", "The formation energy is relative to fcc Sr (ferromagnetic in r²SCAN, unlike the real metal; the moments lower that metal by about 8 meV per Sr atom) and hcp Zn.", "Our list of phases has no other structure of this formula, so none was compared."], "caution": "Some of these results are doubtful; see the notes after them.", "structure": {"cell": {"a": 5.511, "b": 7.752, "c": 16.498}, "sites": [["Sr", "4g", 0, 0.2461, 0], ["Sr", "8l", 0, 0.2516, 0.3326], ["Zn", "2b", 0, 0.5, 0.5], ["Zn", "4i", 0, 0, 0.1675], ["Zn", "4j", 0.5, 0, 0.3296]], "relaxed_in": "r²SCAN", "before_relaxation": {"source": "a calculated one from the Alexandria database", "space_group": "Immm", "cell": {"a": 5.548, "b": 7.759, "c": 16.665}, "sites": [["Sr", "4g", 0, 0.2469, 0], ["Sr", "8l", 0, 0.2517, 0.3327], ["Zn", "2b", 0, 0.5, 0.5], ["Zn", "4i", 0, 0, 0.1657], ["Zn", "4j", 0.5, 0, 0.3307]]}}, "values": {"formation_energy_eV_per_atom": -0.131, "energy_above_hull_meV_per_atom": 52, "cohesive_energy_eV_per_atom": 1.78, "band_gap_eV": 0.0, "states_at_fermi_level_per_eV_per_atom": 0.65, "unenhanced_sommerfeld_coefficient_mJ_per_K2_per_mol_of_atoms": 1.53, "density_g_per_cm3": 4.02, "volume_Å3_per_atom": 32.04, "magnetic_order": "antiferromagnetic", "kind_of_order_is_decided_in_this_method": true, "net_moment_μB_per_formula_unit": 0.0, "dimensions_of_bonding": 3, "is_polar": false, "nearest_neighbours_Å": {"Sr–Zn": 3.3}, "neighbours": {"Sr1": "6 Zn (2 at 3.35, 2 at 3.36 and 2 at 3.43 Å) and 6 Sr (1 at 3.82, 4 at 3.90 and 1 at 3.94 Å)", "Sr2": "7 Zn at 3.30 to 3.38 Å and 6 Sr (1 at 3.85, 2 at 3.88 and 3 at 3.90 Å)", "Zn1": "8 Sr (4 at 3.35 and 4 at 3.37 Å) [cube]", "Zn2": "8 Sr (2 at 3.35 and 6 at 3.36 Å)", "Zn3": "8 Sr (2 at 3.30, 4 at 3.38 and 2 at 3.43 Å)"}, "shortest_distances_of_other_pairs_Å": {"Zn–Zn": 3.84}, "lowest_mixture_of_other_formulas": [{"formula": "SrZn", "space_group": "Pnma", "share_of_atoms": 0.909, "formation_energy_eV_per_atom": -0.201, "structure_is_from": "the Materials Project"}, {"formula": "Sr", "share_of_atoms": 0.091}], "energy_above_that_mixture_meV_per_atom": 52}, "notes_on_the_results": {"notes": ["The relaxed crystal is itself among the listed phases, one from Alexandria.", "Only some starts reach its moments, and DFT often gives such a metal moments that the real one lacks, so this one's may not be real."]}, "run_times": {"relaxation_and_ground_state": ["The learned potential PET-MAD, first guess at the structure, which DFT may not use (11 atoms): 11 s on 4 vCPUs (AMD EPYC).", "r²SCAN single point, 7 runs (11 atoms): from 11 s (120 k-points, light settings) to 49 s (120 k-points, spin-polarised, light settings) on 4 vCPUs (AMD EPYC), summing to 4.0 min.", "r²SCAN single point, 9 runs (spin-polarised): from 17 s (11 atoms, 128 k-points, light settings) to 76 s (22 atoms, 160 k-points) on 16 vCPUs (AMD EPYC), summing to 5.8 min.", "r²SCAN relaxation, 2 runs (11 atoms, 4 steps): 15 s (243 k-points) and 30 s (120 k-points, spin-polarised) on 16 vCPUs (AMD EPYC).", "r²SCAN single point with band energies (22 atoms, 160 k-points, bands at 84 k-points, spin-polarised): 2.1 min on 16 vCPUs (AMD EPYC).", "Together these used 2.6 vCPU-hours."]}}